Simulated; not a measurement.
{"formula": "Y2ScSb2", "space_group": "P4/mbm", "property": "relaxed structure and formation energy", "method": {"name": "r²SCAN+rVV10", "program": "dft", "known_error": "On compounds with a large volume per atom in our tests, it missed measured formation enthalpies by 0.06 eV per atom and volumes by 1.7% on average. Its competing phases and elements may have used any of our builds. Put on one zero, their energies agreed within 0.13 meV per atom in nine of ten, but about one magnetic run in fifty ended in another state."}, "notes": ["A learned potential took the relaxation's first steps, and DFT finished it. No distortion of lower symmetry was looked for, except any that an order of spins or orbitals brings, so the crystal may be unstable against one.", "The values with spin–orbit coupling rest on a further run, with no atom moved and the spins started along c. All the others leave it out.", "The hull is built from a list of measured and predicted phases of these elements, in the same method. Most of those were relaxed by a learned potential and then loosely by DFT, which in a few left the potential's cell as it was.", "In our tests the cohesive energies of 22 transition metals missed by 0.4 eV per atom on average, and a compound carries its elements' errors in proportion.", "The states at the Fermi level are averaged over about 0.1 eV.", "The formation energy is relative to hcp Y (ferromagnetic in r²SCAN+rVV10, unlike the real metal; the moments lower that metal by about 40 meV per Y atom), hcp Sc (ferromagnetic in r²SCAN+rVV10, unlike the real metal; the moments lower that metal by about 40 meV per Sc atom) and rhombohedral Sb.", "Our list of phases has no other structure of this formula, so none was compared."], "caution": "Some of these results are doubtful; see the notes after them.", "structure": {"cell": {"a": 7.928, "c": 4.212}, "sites": [["Y", "4g", 0.1547, 0.6547, 0], ["Sc", "2b", 0, 0, 0.5], ["Sb", "4h", 0.3487, 0.8487, 0.5]], "relaxed_in": "r²SCAN+rVV10", "before_relaxation": {"source": "a calculated one from the Alexandria database", "space_group": "P4/mbm", "cell": {"a": 7.957, "c": 4.231}, "sites": [["Y", "4g", 0.1567, 0.6567, 0], ["Sc", "2b", 0, 0, 0.5], ["Sb", "4h", 0.3508, 0.8508, 0.5]]}}, "values": {"formation_energy_eV_per_atom": -1.1, "energy_above_hull_meV_per_atom": 80, "cohesive_energy_eV_per_atom": 4.8, "band_gap_eV": 0.0, "states_at_fermi_level_per_eV_per_atom": 0.55, "unenhanced_sommerfeld_coefficient_mJ_per_K2_per_mol_of_atoms": 1.29, "density_g_per_cm3": 5.85, "volume_Å3_per_atom": 26.47, "magnetic_order": "ferromagnetic", "kind_of_order_is_decided_in_this_method": true, "net_moment_μB_per_formula_unit": 0.91, "formation_energy_with_spin_orbit_eV_per_atom": -1.1, "band_gap_with_spin_orbit_eV": 0.0, "states_at_fermi_level_with_spin_orbit_per_eV_per_atom": 0.55, "dimensions_of_bonding": 3, "is_polar": false, "nearest_neighbours_Å": {"Sc–Sb": 3.01, "Y–Sb": 3.03}, "neighbours": {"Y": "6 Sb (2 at 3.03 and 4 at 3.21 Å), 1 Y at 3.47 Å and 4 Sc at 3.67 Å", "Sc": "4 Sb at 3.01 Å and 8 Y at 3.67 Å", "Sb": "2 Sc at 3.01 Å, 6 Y (2 at 3.03 and 4 at 3.21 Å) and 1 Sb at 3.39 Å"}, "lowest_mixture_of_other_formulas": [{"formula": "YScSb", "space_group": "P4/nmm", "share_of_atoms": 0.6, "formation_energy_eV_per_atom": -1.03, "structure_is_by_analogy": true}, {"formula": "YSb", "space_group": "Fm-3m", "share_of_atoms": 0.4, "formation_energy_eV_per_atom": -1.405, "structure_is_from": "the Materials Project"}], "energy_above_that_mixture_meV_per_atom": 80}, "notes_on_the_results": {"notes": ["DFT often gives a metal weak moments that the real one lacks, so this one's may not be real."]}, "run_times": {"relaxation_and_ground_state": ["The learned potential PET-MAD, first guess at the structure, which DFT may not use (10 atoms): 12 s on 4 vCPUs (AMD EPYC).", "r²SCAN+rVV10 single point, 6 runs (10 atoms): from 7 s (160 k-points, light settings) to 20 s (350 k-points) on 4 vCPUs (AMD EPYC), summing to 85 s.", "r²SCAN+rVV10 single point, 8 runs (spin-polarised): from 8 s (10 atoms, 256 k-points, light settings) to 73 s (40 atoms, 4×4×4 k-mesh, light settings) on 16 vCPUs (AMD EPYC), summing to 4.2 min.", "r²SCAN+rVV10 relaxation, 2 runs (10 atoms, 160 k-points): 7 s (4 steps) and 19 s (spin-polarised, 5 steps) on 16 vCPUs (AMD EPYC).", "r²SCAN+rVV10 single point with band energies (10 atoms, 350 k-points, bands at 108 k-points, spin-polarised): 23 s on 16 vCPUs (AMD EPYC).", "r²SCAN+rVV10 single point with density of states (10 atoms, 64 k-points, 512-point k-mesh for the density of states, spin-polarised): 17 s on 16 vCPUs (AMD EPYC).", "r²SCAN+rVV10+SOC single point with density of states (10 atoms, 64 k-points, 512-point k-mesh for the density of states): 31 s on 16 vCPUs (AMD EPYC).", "Together these used 99 vCPU-minutes."]}}